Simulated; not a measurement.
{"formula": "Ba5Sn2Bi", "space_group": "I4/mcm", "property": "Mössbauer parameters", "of": {"nucleus": "119Sn"}, "method": {"name": "r²SCAN", "program": "dft", "known_error": "In our tests its isomer shifts missed 27 measured ones by 0.12 mm/s on average, and its splittings were typically a quarter off, and too large for tin(II)."}, "notes": ["The parameters are for atoms at rest. Velocities are for the γ ray of 23.87 keV. The splitting has the sign of eQVzz, for the excited level's tabulated quadrupole moment Q of −132 mb (Stone, IAEA, INDC(NDS)-0833, 2021).", "The hyperfine field rests on the calculated magnetic order, leaves out its orbital and dipolar parts, and isn't given as a value. At Sb in Pd₂MnSb it was 15% too large (Phys. Rev. C 13, OSTI 7362589).", "The isomer shift is against CaSnO₃ or SnO₂, from the density at the nucleus by a straight line that is fitted to the measured shifts of 27 sites. How well it ranks similar crystals hasn't been tested.", "Spin–orbit coupling is left out, which can move the gradients at and beside Sn and Bi. In our tests it moved some heavy elements' by next to nothing, and Bi's in Bi₂Se₃ by over half.", "The gradients are those of the magnetic state, whose order, uneven filling of the orbitals or slight distortion can give a site a gradient or an asymmetry that the structure's symmetry forbids.", "The remaining notes are on the crystal's structure and ground state.", "r²SCAN can give a metal moments that are too large, or that the real one lacks, and can choose the wrong order."], "caution": "The crystal's structure or ground state is in some doubt; see the notes after the results.", "values": {"sites": {"Sn": {"isomer_shift_mm_per_s": 1.94, "quadrupole_splitting_mm_per_s": -1.71, "Vzz_1e21_V_per_m2": 20.6, "asymmetry": 0.17, "Vzz_axis": "at right angles to c (towards a neighbouring Sn)", "contact_hyperfine_field_T": null}}}, "structure": {"cell": {"a": 9.17, "c": 16.684}, "sites": [["Ba", "4c", 0, 0, 0], ["Ba", "16l", 0.172, 0.672, 0.1442], ["Sn", "8h", 0.3838, 0.8838, 0], ["Bi", "4a", 0, 0, 0.25]], "relaxed_in": "r²SCAN", "starting_structure": "a calculated one from the Alexandria database"}, "ground_state": {"method": "r²SCAN", "program": "dft", "energy_above_hull_meV_per_atom": 3, "magnetic_order": "ferromagnetic", "kind_of_order_is_decided_in_this_method": false}, "notes_on_the_results": {"notes": ["At Sn the calculation gives a contact hyperfine field of +6.5 T, counted as positive along the crystal's net spin moment.", "By Löwdin's projections, Sn's valence shell holds 1.38 s and 3.13 p electrons, of which the p orbital along the axis of Vzz holds 0.83 electrons, and the two across it 1.15 each on average. These counts move charge from anions to cations, so they compare only between sites with like neighbours, and to about 0.03 electron. In our tests such counts followed large changes of a gradient, but not always those of about 10%. In a few test crystals an s electron was worth about +3.6 mm/s of shift, and a p electron −0.4.", "The remaining notes are on the crystal's structure and ground state.", "The magnetic order is undecided, since a rougher run with opposed spins, which are slight within the atomic spheres, ended near or below parallel spins and wasn't followed up."]}, "run_times": {"this_property": ["r²SCAN single point with electric field gradients (16 atoms, 75 k-points, spin-polarised): 35 s on 16 vCPUs (AMD EPYC).", "r²SCAN single point (16 atoms, 75 k-points, spin-polarised): 36 s on 16 vCPUs (AMD EPYC).", "Together these used 19 vCPU-minutes."]}}